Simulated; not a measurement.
{"formula": "V2Ni9Sn", "space_group": "P4/mmm", "property": "electric field gradients and quadrupole couplings", "method": {"name": "r²SCAN", "program": "our DFT code", "known_error": "In our tests on 74 crystals, none a known magnet or with a U, 83 quadrupole couplings lay typically 10% from the measured ones, but small ones can be far off, and in four salts with nearly degenerate d orbitals Fe's Mössbauer splittings were mostly 1.6 to 3 times too large."}, "notes": ["The gradients are for atoms at rest. Vzz is the tensor's principal value of largest size. A coupling is the size of eQVzz/h, for the isotope's tabulated quadrupole moment Q (Stone, IAEA, INDC(NDS)-0833, 2021). A site's number counts its element's sites in the structure's order.", "Spin–orbit coupling is left out, which can move the gradients at and beside Sn. In our tests it moved some heavy elements' by next to nothing, and Bi's in Bi₂Se₃ by over half.", "The gradient at Ni1, Ni2, Ni3 and Ni4 is less sure than the known error says. In our repeats of gradients over 0.3 × 10²¹ V/m² that passed our other checks, our DFT code's and VASP's sizes differed by over a quarter at 17 of 48 sites of Ni and 12 of 44 of Ir, against 4% of all others.", "The gradients are those of the magnetic state, whose order, uneven filling of the orbitals or slight distortion can give a site a gradient or an asymmetry that the structure's symmetry forbids. Where it makes a site's atoms differ, the largest is given. An NQR line leaves out the hyperfine field of that order, which would split it.", "The remaining notes are on the crystal's structure and ground state.", "r²SCAN can give a metal moments that are too large, or that the real one lacks, and can choose the wrong order."], "caution": "Some of these results are doubtful; see the notes after them.", "structure": {"cell": {"a": 3.58, "c": 10.734}, "sites": [["V", "2g", 0, 0, 0.3362], ["Ni", "1c", 0.5, 0.5, 0], ["Ni", "2e", 0, 0.5, 0.5], ["Ni", "2h", 0.5, 0.5, 0.3404], ["Ni", "4i", 0, 0.5, 0.1819], ["Sn", "1a", 0, 0, 0]], "relaxed_in": "r²SCAN", "starting_structure": "a calculated one from the Alexandria database"}, "values": {"sites": {"V": {"Vzz_1e21_V_per_m2": 0.69, "asymmetry": 0.0, "Vzz_axis": "along c", "isotope": "51V", "quadrupole_coupling_size_MHz": 0.865, "highest_NQR_line_MHz": 0.185}, "Ni1": {"Vzz_1e21_V_per_m2": -3.8, "asymmetry": 0.0, "isotope": "61Ni", "quadrupole_coupling_size_MHz": 14.9, "highest_NQR_line_MHz": 7.44}, "Ni2": {"Vzz_1e21_V_per_m2": -3.15, "asymmetry": 0.17, "isotope": "61Ni", "quadrupole_coupling_size_MHz": 12.3, "highest_NQR_line_MHz": 6.2}, "Ni3": {"Vzz_1e21_V_per_m2": -3.71, "asymmetry": 0.0, "isotope": "61Ni", "quadrupole_coupling_size_MHz": 14.5, "highest_NQR_line_MHz": 7.27}, "Ni4": {"Vzz_1e21_V_per_m2": -3.7, "asymmetry": 0.31, "isotope": "61Ni", "quadrupole_coupling_size_MHz": 14.5, "highest_NQR_line_MHz": 7.36}, "Sn": {"Vzz_1e21_V_per_m2": 1.86, "asymmetry": 0.0}}}, "ground_state": {"method": "r²SCAN", "program": "our DFT code", "energy_above_hull_meV_per_atom": 34, "magnetic_order": "ferromagnetic", "kind_of_order_is_decided_in_this_method": false}, "notes_on_the_results": {"notes": ["By Löwdin's projections, V's d orbitals hold 3.94 electrons, and dxy + dx²−y² − (dxz + dyz)/2 − dz² is +0.04, with z along the axis of Vzz. These counts move charge from anions to cations, so they compare only between sites with like neighbours, and to about 0.03 electron. A positive imbalance makes Vzz more positive, but uneven p orbitals, which aren't counted, often outweigh it.", "At Ni1, Ni2, Ni3, Ni4 and Sn, a coarser mesh of k-points may change the gradient by up to a quarter, or by 0.04 × 10²¹ V/m² where it is small.", "The remaining notes are on the crystal's structure and ground state.", "The magnetic order is undecided, since the lowest states are too close to rank with confidence."]}, "run_times": {"this_property": ["Our DFT code, r²SCAN single point with electric field gradients, 2 runs (12 atoms, spin-polarised): 50 s (600 k-points) and 91 s (1,296 k-points) on 16 vCPUs (Intel Xeon).", "Our DFT code, r²SCAN single point (12 atoms, 800 k-points, spin-polarised): 47 s on 16 vCPUs (AMD EPYC).", "Together these used 50 vCPU-minutes."]}}